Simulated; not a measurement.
{"formula": "UFe8Al4", "space_group": "I4/mmm", "property": "surface energy and work function", "of": {"face": "(1 0 0)", "terminations": ["Al, with Fe at 0.60 Å beneath it as cut", "UFe2Al2, with Al at 1.30 Å beneath it as cut"]}, "method": {"name": "r²SCAN on a slab", "program": "dft", "known_error": "In our r²SCAN tests on four faces of Fe and Ni, work functions were 0.25 to 1.0 eV too low, and Fe's mean surface energy matched measurement; other magnets' are untested."}, "notes": ["The slab was started in the crystal's magnetic order, and no other was tried at the face.", "Its f electrons can settle in other orbitals than the crystal's, which isn't checked directly. In our tests that moved a metal's surface energy by about 0.1 J/m², and made an oxide's far too high.", "The surface stress is rough: in our test on one face of a metal, it went from 0.8 to 1.9 N/m with the mesh and the thickness.", "The moments are sizes, for each element's outermost atoms, however deep those lie. Each is within a sphere whose radius is about 0.4 of its atom's shortest bond, so a change in that bond at the face changes the value by that alone.", "The slab's two sides differ, so its energy and stress are their means, and any pair of numbers is in the order of the terminations.", "The slab is bare and stoichiometric. A learned potential (PET-OMat) chose its cut and starting positions, from which r²SCAN relaxed it, with its middle held. A reconstruction may have been missed, and no other thickness was tried.", "The values leave out spin–orbit coupling.", "The remaining notes are on the crystal's structure and ground state.", "r²SCAN puts the magnetic metals Cr, Fe and Co too low in energy beside many of their compounds, so one that has been made can seem unstable, most of all where that element is among its competing phases.", "A partly filled 5f shell has several states in r²SCAN, and a calculation can end in one that is up to 0.1 eV per atom above the lowest, with another gap and another ranking of the magnetic orders. In our tests, r²SCAN's volumes for metals with moments on uranium ran from 4% too small to 7% too large.", "DFT can miss strong correlation in the 5f bands of uranium, so the real states at the Fermi level may be quite different.", "r²SCAN can give a metal moments that are too large, or that the real one lacks, and can choose the wrong order."], "caution": "The crystal's structure or ground state is in some doubt; see the notes after the results.", "values": {"mean_surface_energy_J_per_m2": 1.93, "work_function_eV": [4.3, 3.94], "mean_tensile_surface_stress_averaged_over_directions_N_per_m": 0.6, "outer_atoms_move_out_from_slab_middle_A": [{"Al": -0.04}, {"U": -0.03, "Fe": -0.15, "Al": -0.09}], "moment_within_spheres_of_topmost_atoms_μB": [{"Fe": 2.95, "U": 2.46}, {"Fe": 2.78, "U": 2.66}], "their_moment_within_spheres_in_the_crystal_μB": [{"Fe": 2.74, "U": 2.47}, {"Fe": 2.74, "U": 2.47}]}, "structure": {"cell": {"a": 8.633, "c": 4.843}, "sites": [["U", "2a", 0, 0, 0], ["Fe", "8f", 0.25, 0.25, 0.25], ["Fe", "8j", 0.2798, 0.5, 0], ["Al", "8i", 0.3492, 0, 0]], "relaxed_in": "r²SCAN", "starting_structure": "a calculated one from the Materials Project", "slab": {"atoms": 39, "thickness_A": 12.9, "surface_cell": {"a": 4.84, "b": 8.63, "gamma": 90.0}}}, "ground_state": {"method": "r²SCAN", "program": "dft", "energy_above_hull_meV_per_atom": 83, "magnetic_order": "ferrimagnetic"}, "notes_on_the_results": {"notes": ["The cut breaks 19.1 Fe–Al (2.62 to 2.74 Å), 14.3 Fe–Fe (2.49 to 2.69 Å), 14.3 U–Fe (3.08 to 3.28 Å), 12.0 Al–Al (2.60 to 3.04 Å) and 2.4 U–Al (3.01 Å) bonds per nm², for the two new faces together.", "The remaining notes are on the crystal's structure and ground state.", "The ground state's moments on uranium are the spins alone, without the orbital moments that spin–orbit coupling brings. The real moments on uranium, and their order, may be quite different, and in many such metals they vanish."]}, "run_times": {"this_property": ["The learned potential PET-OMat, first guess at the structure, which DFT may not use (13 atoms): 8 s on 4 vCPUs (AMD EPYC).", "The learned potential PET-OMat, screening and relaxations of candidate slabs, 3 runs (at most 96 atoms): from 80 s (1 face) to 6.0 min (12 faces) on 16 vCPUs (AMD EPYC), summing to 9.6 min.", "r²SCAN relaxation in a fixed cell, 3 runs (spin-polarised, cell with vacuum): from 5.2 min (39 atoms, 36 k-points, 6 steps) to 7.2 min (52 atoms, 24 k-points, 5 steps) on 16 vCPUs (Intel Xeon), summing to 19 min.", "r²SCAN single point, 6 runs (spin-polarised): from 1.8 min (13 atoms, 1,296 k-points) to 8.5 min (39 atoms, 81 k-points, cell with vacuum) on 16 vCPUs (Intel Xeon), summing to 34 min.", "Together these used 17 vCPU-hours.", "These runs were for 3 cuts of its faces together."]}}